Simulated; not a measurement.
{"defect": "a vacancy of Ga", "place": "3.5 Å into the GaN from interface 1, the Ga face, (0001), of GaN under Al₂SiO₅", "stack": "Al₂SiO₅ on GaN(0001)", "series": ["the Ga vacancy in a stack of Al₂SiO₅ on GaN(0001), by its depth at interface 1, the Ga face, (0001), of GaN under Al₂SiO₅"], "model": "The clean cell has 275 atoms and is 11.5 × 11.5 Å in the plane. It repeats 13 Å of GaN and 11 Å of amorphous Al₂SiO₅, with no vacuum. The cell is a periodic stack of 13 Å of GaN(0001), at its own r²SCAN lattice in the plane, and 11 Å of amorphous Al₂SiO₅, of about 2.8 g/cm³. The channel's two faces have 14 Ga–O, 7 N–Al, 5 N–Si, 3 N–H and 1 Ga–H bonds. The film has just enough oxygen to close every shell. The learned potentials NEP89 and PET-MAD melted the film and cooled it over about 110 ps, with restraints that kept the faces' chosen bonds, the layers and a small dipole, and kept it from crystallising. It was chosen from several such quenches for a clean gap and a weak field in the channel, in r²SCAN. r²SCAN made and undid 12 defects in it, to let it settle, and relaxed its atoms and its period. A real interface has many local structures, and this is only one model.", "method": "Plane-wave PAW DFT in our DFT code, with waves that fade out about a cutoff of 510 eV and end at 561, the one k-point (¼, ¼, ¼) and 0.01 eV of Gaussian smearing. The meta-GGA r²SCAN and the screened hybrid HSE06 each relaxed all the atoms, at a fixed lattice. The learned potential PET-MAD, which knows no charge, relaxed 84 starts near this site and proposed 32 forms. Rough neutral single points, and then the relaxed states' orbitals, suggested which charges could be stable with the Fermi level between about -0.2 and 3.5 eV on HSE06's scale below. No charge past ±4 was tried, nor past ±2 in a cell that differs from the clean one only by an O atom or an added H. r²SCAN relaxed the likeliest forms, and some that were built by rule, with the charge +4, +3, +2, +1, 0, −1, −2 or −3. In each charge that it held, it also relaxed any new form among the lowest two that another learned potential found from those forms and 32 or more distortions. That search had two rounds, whose starts and forms are counted together, repeats included. The second had more and other distortions, and handed up to twice as many forms to r²SCAN. In the end, in the model of the images, one Gaussian and its dipole were replaced, unless that gave a lower energy, by three Gaussian charges of either sign, at the defect's centre and 4 Å above and below it, which add up to its own and are fitted to the far atoms' potential. The forms were then ranked again. HSE06 relaxed the lowest of them and further starts, with the charge +4, +3, +2, +1, 0, −1, −2 or −3. Each charge's lowest state was then solved again, in every functional, with a free spin and a search for lower electronic states. A charge counts only if it stays at the defect. Its periodic images are removed by this study's own solution of Komsa and Pasquarello's model, with a Gaussian charge and a fitted dipole between layers of calculated permittivity, lined up at the far atoms. As a check, HSE06 relaxed each state again in a cell of twice the area, without that search. A layer's band edges are calculated apart, in the same functional on a k-mesh, and lined up by the potential at its inner atoms. They are the bulk material's, and lack a thin layer's confinement, though a monolayer's are those of the lone sheet. A crystal's have r²SCAN's shift from spin–orbit coupling, which nothing else has, and a glass's lie in the tails of its bands. No energy has vibrations or temperature.", "known_errors": "Against 10 measured levels of dangling bonds at Si and SiC under SiO₂, HSE06 was 0.58 eV off on average (28% of the gap). That failed our check, as it did no better between like cases than predicting no change. On Si its +1/0 levels were on average 0.31 eV too low (28%), and its 0/−1 levels 0.13 eV too high (12%). On SiC those of a C adatom over a second-layer C, which may not be the measured centre, were 2.01 eV too high (62%). On the hollow site, which was tried afterwards, its +1/0 level was 0.43 eV too low (13%), and its 0/−1 level 0.92 eV too high (28%). Against 46 measured levels of main-group defects in bulk crystals, placed in the middle of such stacks' channels, HSE06 gave a value for 43, and was 0.13 eV off on average (7% of the gap). That missed our marks, but beat predicting no change between like cases. Against 24 measured levels of transition metals placed likewise, HSE06 was 0.18 eV off on average (13% of the gap). That passed our check. Against 9 measured levels in insulators, which are less surely assigned, HSE06 gave a value for 7, and was 0.54 eV off on average (8% of the insulator's calculated gap), mostly too low. That missed our marks, but beat predicting no change between like cases. Against 36 measured valence offsets at insulators, HSE06 was 0.73 eV off on average (36% of their size), mostly too low. That missed our marks, but beat predicting no change between like cases. HSE06's isotropic hyperfine couplings were a median of 22% from 9 measured ones. That missed our marks, but beat predicting no change between like cases. A 4×4 k-mesh moved r²SCAN's formation energies of seven defects by up to 0.03 eV (about 1%) in a stack on Si that is 12 Å wide, and a Si vacancy's by 0.18 eV (about 5%) in one of 11 Å. The search for forms had one round unless the method says two, and it can miss a lower one, above all in a glass. After one round, a harder search put some charge over 0.1 eV lower in r²SCAN in 18 of 70 random defects, by 0.55 eV on average (19% of those formation energies) and up to 1.3. After two, a third round did so in 8 of 50 others, by 0.47 eV on average (23% of those formation energies) and up to 1.0. A state with fewer than two unpaired electrons had our DFT code's light search for lower electronic states, and its standard one lowered none of 180 such states. In 139 defects, VASP's r²SCAN levels on the same structures differed by 0.02 eV on average (0.8% of the first layer's HSE06 gap).", "notes": ["In HSE06's charge +4, +3 and +2 a neighbouring N has moved into the vacant site and left its own, which makes another defect. So a level between such a charge and another joins two different defects.", "In HSE06 these atoms have left their sites in the clean stack, by up to 2.5 Å: in charge +4, +3 and +2, O247; in charge +1, N128 and O247. The energies and levels of such a charge include that rearrangement.", "In charge +1 the atoms ended in different forms in HSE06 and r²SCAN, so part of their difference is one of structure."], "conventions": "Edges, levels and orbitals count from each functional's own valence edge of GaN, where that layer comes nearest to the defect. A formation energy has the Fermi level there, and exchanges atoms with α-Ga. A solid element has its r²SCAN structure, a dense k-mesh, and no spin unless it's Cr, Mn, Fe, Co or Ni. A hybrid's energy for a metal is a doubtful zero, as the program often warned there of an unstable state, and its search lowered Co and Ni by 0.1 to 0.3 eV an atom. Atoms keep their numbers in the clean stack. The near atoms' places count from the defect's centre, with z across the layers. Each is at its periodic image nearest that, so a bond may cross the cell's edge. An IAO charge is an atom's charge in our DFT code's intrinsic atomic orbitals. A distortion includes any shift of whole layers against each other, which so small a cell can exaggerate.", "the_site_in_the_clean_stack_in_HSE06": {"atoms": [{"atom": "Ga113", "bonds_angstrom": ["N 1.940", "N 1.944", "N 1.956", "N 1.959"], "bond_angles_degrees": [108.1, 108.9, 109.5, 109.6, 110.1, 110.7], "iao_charge": 0.86}], "distances_between_its_neighbours_angstrom": [3.15, 3.17, 3.17, 3.19, 3.2, 3.22]}, "band_edges_eV": {"HSE06": {"GaN": {"valence": 0.0, "conduction": 3.21}, "amorphous Al₂SiO₅": {"valence": -0.78, "conduction": 4.93}}, "HISS": {"GaN": {"valence": 0.0, "conduction": 4.06}, "amorphous Al₂SiO₅": {"valence": -1.03, "conduction": 5.73}}, "TASK": {"GaN": {"valence": 0.0, "conduction": 3.11}, "amorphous Al₂SiO₅": {"valence": -0.62, "conduction": 5.9}}, "r²SCAN": {"GaN": {"valence": 0.0, "conduction": 2.36}, "amorphous Al₂SiO₅": {"valence": -0.52, "conduction": 4.1}}, "G₀W₀ from HSE06, in the bulk crystal, on HSE06's scale, with no like correction to the defect's levels": {"known_error": "G₀W₀'s edges aren't shown to be better than the hybrids'. It has no vertex terms or vibrations, its gap of Si is 1.41 eV, or 26% over the 1.12 measured at room temperature, and a start from r²SCAN made seven crystals' gaps 6 to 15% narrower.", "GaN": {"valence": -0.8, "conduction": 3.11}}}, "lowest held charges as the Fermi level rises through the gap of GaN": {"HSE06": ["+4", "+3", "+2", "−2", "−3"], "HISS": ["+4", "+3", "+2", "−1", "−2", "−3"], "TASK": ["+4", "+3", "+2", "−1", "−2", "−3"], "r²SCAN": ["+3", "+2", "−1", "−2", "−3"]}, "charge_transition_levels": [{"charges": "+4/+3", "eV": {"HSE06": 0.56, "HISS": 0.97, "TASK": 0.08, "r²SCAN": -0.01}, "against GaN": {"in the gap": ["HSE06", "HISS", "TASK"], "under the valence edge": ["r²SCAN"]}, "in_HSE06": {"both_charges_can_be_the_lowest": true, "mass_weighted_distortion_angstrom_root_u": 1.8, "from the edges of GaN, eV": {"over_valence": 0.56, "under_conduction": 2.65}, "from the edges of amorphous Al₂SiO₅, eV": {"over_valence": 1.34, "under_conduction": 4.37}, "at the fixed atoms of charge +4": {"vertical_level_eV": 1.55, "relaxation_energy_eV": 0.99}, "at the fixed atoms of charge +3": {"vertical_level_eV": -0.52, "relaxation_energy_eV": 1.08}, "eV in a cell of twice the area": 0.56}}, {"charges": "+3/+2", "eV": {"HSE06": 1.42, "HISS": 1.63, "TASK": 0.7, "r²SCAN": 0.76}, "against GaN": {"in the gap": ["HSE06", "HISS", "TASK", "r²SCAN"]}, "in_HSE06": {"both_charges_can_be_the_lowest": true, "mass_weighted_distortion_angstrom_root_u": 4.4, "note": "The two charges differ in their bonds, so the distortion and any relaxation energy include that rebonding, which may have a barrier.", "from the edges of GaN, eV": {"over_valence": 1.42, "under_conduction": 1.79}, "from the edges of amorphous Al₂SiO₅, eV": {"over_valence": 2.21, "under_conduction": 3.51}, "at the fixed atoms of charge +2": {"vertical_level_eV": 0.32, "relaxation_energy_eV": 1.1}, "eV in a cell of twice the area": 1.43}}, {"charges": "+2/+1", "eV": {"HSE06": 2.11, "HISS": 2.23, "TASK": 1.56, "r²SCAN": 1.51}, "against GaN": {"in the gap": ["HSE06", "HISS", "TASK", "r²SCAN"]}, "in_HSE06": {"both_charges_can_be_the_lowest": false, "mass_weighted_distortion_angstrom_root_u": 12.6, "note": "The two charges differ in their bonds, so the distortion and any relaxation energy include that rebonding, which may have a barrier.", "from the edges of GaN, eV": {"over_valence": 2.11, "under_conduction": 1.1}, "from the edges of amorphous Al₂SiO₅, eV": {"over_valence": 2.9, "under_conduction": 2.82}, "at the fixed atoms of charge +2": {"vertical_level_eV": 3.6, "relaxation_energy_eV": 1.48}, "at the fixed atoms of charge +1": {"vertical_level_eV": 0.32, "relaxation_energy_eV": 1.79}, "eV in a cell of twice the area": 2.21}}, {"charges": "+2/−1", "eV": {"HSE06": 1.95, "HISS": 2.22, "TASK": 1.29, "r²SCAN": 1.24}, "against GaN": {"in the gap": ["HSE06", "HISS", "TASK", "r²SCAN"]}}, {"charges": "+2/−2", "eV": {"HSE06": 1.93, "HISS": 2.25, "TASK": 1.31, "r²SCAN": 1.29}, "against GaN": {"in the gap": ["HSE06", "HISS", "TASK", "r²SCAN"]}, "in_HSE06": {"both_charges_can_be_the_lowest": true, "mass_weighted_distortion_angstrom_root_u": 20.3, "note": "The two charges differ in their bonds, so the distortion and any relaxation energy include that rebonding, which may have a barrier.", "from the edges of GaN, eV": {"over_valence": 1.93, "under_conduction": 1.28}, "from the edges of amorphous Al₂SiO₅, eV": {"over_valence": 2.72, "under_conduction": 3.0}, "eV in a cell of twice the area": 1.96}}, {"charges": "+1/0", "eV": {"HSE06": 2.19, "HISS": 2.4, "TASK": 1.34, "r²SCAN": 1.17}, "against GaN": {"in the gap": ["HSE06", "HISS", "TASK", "r²SCAN"]}, "in_HSE06": {"both_charges_can_be_the_lowest": false, "mass_weighted_distortion_angstrom_root_u": 23.0, "note": "The two charges differ in their bonds, so the distortion and any relaxation energy include that rebonding, which may have a barrier.", "from the edges of GaN, eV": {"over_valence": 2.19, "under_conduction": 1.02}, "from the edges of amorphous Al₂SiO₅, eV": {"over_valence": 2.98, "under_conduction": 2.74}, "at the fixed atoms of charge +1": {"vertical_level_eV": 3.15, "relaxation_energy_eV": 0.96}, "at the fixed atoms of charge 0": {"vertical_level_eV": 0.17, "relaxation_energy_eV": 2.02}, "eV in a cell of twice the area": 2.16}}, {"charges": "0/−1", "eV": {"HSE06": 1.54, "HISS": 2.03, "TASK": 0.98, "r²SCAN": 1.05}, "against GaN": {"in the gap": ["HSE06", "HISS", "TASK", "r²SCAN"]}, "in_HSE06": {"both_charges_can_be_the_lowest": false, "mass_weighted_distortion_angstrom_root_u": 3.2, "from the edges of GaN, eV": {"over_valence": 1.54, "under_conduction": 1.67}, "from the edges of amorphous Al₂SiO₅, eV": {"over_valence": 2.33, "under_conduction": 3.39}, "at the fixed atoms of charge 0": {"vertical_level_eV": 1.99, "relaxation_energy_eV": 0.45}, "at the fixed atoms of charge −1": {"vertical_level_eV": 0.86, "relaxation_energy_eV": 0.68}, "eV in a cell of twice the area": 1.55}}, {"charges": "−1/−2", "eV": {"HSE06": 1.88, "HISS": 2.33, "TASK": 1.37, "r²SCAN": 1.42}, "against GaN": {"in the gap": ["HSE06", "HISS", "TASK", "r²SCAN"]}, "in_HSE06": {"both_charges_can_be_the_lowest": false, "mass_weighted_distortion_angstrom_root_u": 1.9, "from the edges of GaN, eV": {"over_valence": 1.88, "under_conduction": 1.33}, "from the edges of amorphous Al₂SiO₅, eV": {"over_valence": 2.66, "under_conduction": 3.05}, "at the fixed atoms of charge −1": {"vertical_level_eV": 2.53, "relaxation_energy_eV": 0.65}, "at the fixed atoms of charge −2": {"vertical_level_eV": 1.31, "relaxation_energy_eV": 0.57}, "eV in a cell of twice the area": 1.9}}, {"charges": "−2/−3", "eV": {"HSE06": 2.43, "HISS": 2.9, "TASK": 1.93, "r²SCAN": 1.95}, "against GaN": {"in the gap": ["HSE06", "HISS", "TASK", "r²SCAN"]}, "in_HSE06": {"both_charges_can_be_the_lowest": true, "mass_weighted_distortion_angstrom_root_u": 1.8, "from the edges of GaN, eV": {"over_valence": 2.43, "under_conduction": 0.78}, "from the edges of amorphous Al₂SiO₅, eV": {"over_valence": 3.21, "under_conduction": 2.5}, "at the fixed atoms of charge −2": {"vertical_level_eV": 3.11, "relaxation_energy_eV": 0.69}, "at the fixed atoms of charge −3": {"vertical_level_eV": 1.83, "relaxation_energy_eV": 0.59}, "eV in a cell of twice the area": 2.37}}], "U = E(q+1) + E(q−1) − 2E(q), in eV, by q": {"+3": {"HSE06": 0.86, "HISS": 0.66, "TASK": 0.62, "r²SCAN": 0.77}, "+2": {"HSE06": 0.69, "HISS": 0.6, "TASK": 0.86, "r²SCAN": 0.75}, "+1": {"HSE06": 0.08, "HISS": 0.17, "TASK": -0.23, "r²SCAN": -0.35}, "0": {"HSE06": -0.65, "HISS": -0.36, "TASK": -0.35, "r²SCAN": -0.11}, "−1": {"HSE06": 0.34, "HISS": 0.3, "TASK": 0.38, "r²SCAN": 0.37}, "−2": {"HSE06": 0.55, "HISS": 0.57, "TASK": 0.56, "r²SCAN": 0.53}}, "charge_states": [{"charge": "+4", "formation_energy_eV": {"HSE06": 1.56, "HISS": 0.71, "r²SCAN": 4.04}, "in_HSE06": {"net_spin_moment_mu_B": 1, "atoms": [{"atom": "N97", "bonds_angstrom": {"N128": 1.424, "Ga82": 2.086, "Ga109": 2.116, "Ga114": 2.135}, "bond_angles_degrees": [95.8, 102.4, 102.9, 108.5, 121.8, 122.4], "iao_charge": -0.52, "iao_charge_in_the_clean_stack": -0.86}, {"atom": "N96", "bonds_angstrom": {"N128": 1.431, "Ga81": 2.098, "Ga112": 2.102, "Ga108": 2.155}, "bond_angles_degrees": [96.3, 100.8, 102.0, 109.1, 122.3, 122.7], "iao_charge": -0.53, "iao_charge_in_the_clean_stack": -0.85}, {"atom": "N101", "bonds_angstrom": {"N128": 1.426, "Ga86": 2.097, "Ga116": 2.116, "Ga117": 2.162}, "bond_angles_degrees": [97.2, 100.0, 101.3, 109.3, 122.4, 122.7], "iao_charge": -0.53, "iao_charge_in_the_clean_stack": -0.86}, {"atom": "N128", "bonds_angstrom": {"N97": 1.424, "N101": 1.426, "N96": 1.431}, "bond_angles_degrees": [117.5, 117.6, 118.5], "iao_charge": 0.29, "iao_charge_in_the_clean_stack": -0.86}, {"atom": "Ga141", "bonds_angstrom": {"O156": 1.861, "O161": 1.888, "N123": 1.928, "N127": 1.93}, "bond_angles_degrees": [99.3, 107.1, 110.2, 110.7, 112.5, 116.6], "iao_charge": 1.03, "iao_charge_in_the_clean_stack": 0.97}, {"atom": "Ga142", "bonds_angstrom": {"O161": 1.918, "N129": 1.93, "N124": 1.954, "O157": 1.965}, "bond_angles_degrees": [92.0, 103.2, 105.8, 110.1, 117.6, 126.0], "iao_charge": 1.02, "iao_charge_in_the_clean_stack": 0.95}, {"atom": "Ga146", "bonds_angstrom": {"O247": 1.876, "O161": 1.886, "N132": 1.9, "N131": 1.91}, "bond_angles_degrees": [97.6, 102.0, 110.9, 114.2, 114.4, 116.6], "iao_charge": 1.01, "iao_charge_in_the_clean_stack": 0.94}, {"atom": "O161", "bonds_angstrom": {"Ga146": 1.886, "Ga141": 1.888, "Ga142": 1.918}, "bond_angles_degrees": [115.3, 117.4, 120.2], "iao_charge": -0.74, "iao_charge_in_the_clean_stack": -0.86}], "distances_across_the_defect_angstrom": {"N97–N128": 1.42, "N101–N128": 1.43, "N96–N128": 1.43, "N97–N101": 2.44, "N97–N96": 2.44, "N96–N101": 2.45}, "new_bonds_angstrom": {"N96–N128": 1.43, "N97–N128": 1.42, "N101–N128": 1.43, "Ga141–O161": 1.89, "Ga142–O161": 1.92, "Ga146–O247": 1.88, "O157–Al265": 1.96, "Al170–O244": 2.0, "Al174–O251": 2.13, "O266–Al271": 2.07}, "broken_bonds_angstrom": {"N128–Ga141": 3.69, "N128–Ga142": 3.81, "N128–Ga146": 3.55, "O161–Al212": 4.16, "O161–Al265": 3.31, "Al170–O247": 3.6, "Al184–O251": 2.72, "O240–Al271": 3.28}, "largest_move_of_a_host_atom_angstrom": {"within 5 Å": 2.67, "beyond": 0.85}, "hirshfeld_spins": {"N128": 0.44, "N101": 0.1, "N97": 0.1, "N96": 0.1}, "hyperfine_couplings_MHz": [{"atom": "N128", "isotope": "N-14", "isotropic": 68.4, "principal_values": [36.5, 36.5, 132.2]}, {"atom": "Ga82", "isotope": "Ga-69", "isotropic": 55.3, "principal_values": [42.5, 43.5, 79.9]}, {"atom": "Ga86", "isotope": "Ga-69", "isotropic": 49.7, "principal_values": [36.9, 37.8, 74.4]}, {"atom": "N101", "isotope": "N-14", "isotropic": 4.4, "principal_values": [-1.8, -1.2, 16.2]}], "localised_orbitals": [{"eV": -0.74, "spin": "up", "filling": 1.0, "share_on_the_near_atoms": 0.68, "largest_shares": {"N128": 0.21, "N101": 0.11, "N97": 0.11, "N96": 0.11}}, {"eV": 1.36, "spin": "down", "filling": 0.0, "share_on_the_near_atoms": 0.83, "largest_shares": {"N128": 0.38, "N101": 0.09, "N97": 0.09, "N96": 0.09}}, {"eV": 3.4, "spin": "up", "filling": 0.0, "share_on_the_near_atoms": 0.46, "largest_shares": {"N96": 0.06, "N101": 0.06, "N128": 0.06, "Ga108": 0.04}}], "included_correction_for_periodic_images_eV": 2.04, "near_atoms_angstrom": {"N128": [0.03, 0.01, -0.46], "N97": [-0.98, 1.0, -0.65], "N96": [-0.32, -1.36, -0.67], "N101": [1.38, 0.41, -0.68], "O161": [0.02, -0.01, 2.42], "Ga109": [-2.96, 0.72, 0.05], "Ga112": [0.9, -2.94, -0.03], "Ga108": [-2.18, -2.2, 0.01], "Ga114": [-0.78, 3.0, 0.05], "Ga116": [3.03, -0.77, -0.07], "Ga117": [2.15, 2.32, -0.02], "Ga146": [1.82, 0.53, 2.57], "Ga82": [-1.26, 1.26, -2.71], "Ga81": [-0.41, -1.73, -2.73], "Ga86": [1.75, 0.51, -2.74], "Ga141": [-0.46, -1.81, 2.72], "N68": [0.02, 0.01, -3.35], "Ga142": [-1.27, 1.34, 2.87], "N127": [0.84, -2.98, 1.91], "N124": [-2.94, 0.79, 2.0], "N131": [3.08, -0.72, 1.86], "N132": [2.17, 2.28, 1.91], "N123": [-2.18, -2.25, 1.96], "N129": [-0.84, 3.0, 1.98], "O247": [2.01, 0.28, 4.41], "O157": [-1.08, 0.97, 4.79], "O156": [-0.84, -2.1, 4.51]}}, "change of HSE06's formation energy in a cell of twice the area, eV": -0.09, "higher_forms_without_the_electronic_search": {"r²SCAN": [{"eV_higher": 0.35, "net_spin_moment_mu_B": 1, "new_bonds_angstrom": {"N96–N128": 1.33, "N97–N128": 1.32, "Ga141–O161": 1.89, "Ga142–O161": 1.92, "Ga146–O247": 1.89, "O157–Al265": 1.96, "Al170–O244": 1.99, "Al174–O251": 2.12, "O266–Al271": 2.07}, "broken_bonds_angstrom": {"N128–Ga141": 3.5, "N128–Ga142": 3.64, "N128–Ga146": 3.59, "O161–Al212": 4.14, "O161–Al265": 3.3, "Al170–O247": 3.6, "Al184–O251": 2.72, "O240–Al271": 3.28}}]}}, {"charge": "+3", "formation_energy_eV": {"HSE06": 2.12, "HISS": 1.67, "r²SCAN": 4.03}, "in_HSE06": {"net_spin_moment_mu_B": 0, "atoms": [{"atom": "N97", "bonds_angstrom": {"N128": 1.517, "Ga82": 2.007, "Ga109": 2.063, "Ga114": 2.074}, "bond_angles_degrees": [96.3, 104.4, 104.6, 116.1, 116.2, 116.6], "iao_charge": -0.54, "iao_charge_in_the_clean_stack": -0.86}, {"atom": "N96", "bonds_angstrom": {"N128": 1.535, "Ga81": 2.013, "Ga112": 2.05, "Ga108": 2.089}, "bond_angles_degrees": [96.9, 102.8, 103.9, 116.5, 116.8, 117.1], "iao_charge": -0.54, "iao_charge_in_the_clean_stack": -0.85}, {"atom": "N101", "bonds_angstrom": {"N128": 1.53, "Ga86": 2.008, "Ga116": 2.059, "Ga117": 2.091}, "bond_angles_degrees": [98.0, 102.2, 103.6, 116.4, 116.8, 117.0], "iao_charge": -0.54, "iao_charge_in_the_clean_stack": -0.86}, {"atom": "N128", "bonds_angstrom": {"N97": 1.517, "N101": 1.53, "N96": 1.535}, "bond_angles_degrees": [110.9, 111.0, 111.9], "iao_charge": 0.04, "iao_charge_in_the_clean_stack": -0.86}, {"atom": "Ga141", "bonds_angstrom": {"O161": 1.872, "O156": 1.877, "N123": 1.925, "N127": 1.929}, "bond_angles_degrees": [99.0, 107.0, 107.3, 112.1, 114.6, 116.3], "iao_charge": 1.03, "iao_charge_in_the_clean_stack": 0.97}, {"atom": "Ga142", "bonds_angstrom": {"O161": 1.901, "N129": 1.929, "N124": 1.952, "O157": 1.984}, "bond_angles_degrees": [88.3, 102.9, 108.0, 112.5, 117.8, 125.8], "iao_charge": 1.02, "iao_charge_in_the_clean_stack": 0.95}, {"atom": "Ga146", "bonds_angstrom": {"O161": 1.875, "O247": 1.888, "N132": 1.9, "N131": 1.909}, "bond_angles_degrees": [94.2, 102.0, 110.5, 115.9, 116.2, 116.3], "iao_charge": 1.01, "iao_charge_in_the_clean_stack": 0.94}, {"atom": "O161", "bonds_angstrom": {"Ga141": 1.872, "Ga146": 1.875, "Ga142": 1.901}, "bond_angles_degrees": [116.8, 119.6, 121.8], "iao_charge": -0.73, "iao_charge_in_the_clean_stack": -0.86}], "distances_across_the_defect_angstrom": {"N97–N128": 1.52, "N101–N128": 1.53, "N96–N128": 1.53, "N97–N101": 2.51, "N97–N96": 2.52, "N96–N101": 2.54}, "new_bonds_angstrom": {"N96–N128": 1.53, "N97–N128": 1.52, "N101–N128": 1.53, "Ga141–O161": 1.87, "Ga142–O161": 1.9, "Ga146–O247": 1.89, "O157–Al265": 1.96, "Al170–O244": 1.99, "Al174–O251": 2.13, "O266–Al271": 2.08}, "broken_bonds_angstrom": {"N128–Ga141": 3.52, "N128–Ga142": 3.63, "N128–Ga146": 3.37, "O161–Al212": 4.06, "O161–Al265": 3.14, "Al170–O247": 3.54, "Al184–O251": 2.72, "O240–Al271": 3.27}, "largest_move_of_a_host_atom_angstrom": {"within 5 Å": 2.55, "beyond": 0.84}, "localised_orbitals": [{"eV": -0.24, "spin": "both", "filling": 1.0, "share_on_the_near_atoms": 0.78, "largest_shares": {"N128": 0.31, "N101": 0.1, "N97": 0.1, "N96": 0.1}}, {"eV": 3.73, "spin": "both", "filling": 0.0, "share_on_the_near_atoms": 0.43, "largest_shares": {"N128": 0.07, "N96": 0.05, "N101": 0.04, "N97": 0.04}}], "included_correction_for_periodic_images_eV": 1.16, "near_atoms_angstrom": {"N128": [0.04, 0.02, -0.24], "N97": [-1.01, 1.03, -0.68], "N96": [-0.33, -1.4, -0.7], "N101": [1.43, 0.43, -0.71], "O161": [0.03, -0.01, 2.58], "Ga109": [-2.92, 0.73, 0.04], "Ga112": [0.87, -2.92, -0.04], "Ga108": [-2.14, -2.19, 0.0], "Ga114": [-0.79, 2.96, 0.04], "Ga116": [3.01, -0.74, -0.08], "Ga117": [2.14, 2.27, -0.03], "Ga82": [-1.24, 1.25, -2.66], "Ga146": [1.82, 0.53, 2.58], "Ga81": [-0.4, -1.71, -2.69], "Ga86": [1.73, 0.51, -2.7], "Ga141": [-0.46, -1.81, 2.73], "N68": [0.02, 0.01, -3.38], "Ga142": [-1.27, 1.34, 2.88], "N124": [-2.93, 0.79, 2.01], "N127": [0.84, -2.98, 1.91], "N131": [3.08, -0.72, 1.87], "N132": [2.17, 2.27, 1.91], "N123": [-2.17, -2.24, 1.96], "N129": [-0.84, 2.99, 1.98], "O247": [2.05, 0.3, 4.44], "O157": [-1.1, 1.0, 4.83], "O156": [-0.86, -2.14, 4.53]}}, "change of HSE06's formation energy in a cell of twice the area, eV": -0.1, "higher_forms_without_the_electronic_search": {"HSE06": [{"eV_higher": 0.23, "net_spin_moment_mu_B": 0, "new_bonds_angstrom": {"N97–N128": 1.36, "N101–N128": 1.36, "Ga141–O161": 1.88, "Ga142–O161": 1.9, "Ga146–O247": 1.88, "O157–Al265": 1.96, "Al170–O244": 1.99, "Al174–O251": 2.12, "O266–Al271": 2.07}, "broken_bonds_angstrom": {"N128–Ga141": 3.73, "N128–Ga142": 3.47, "N128–Ga146": 3.2, "O161–Al212": 4.06, "O161–Al265": 3.16, "Al170–O247": 3.55, "Al184–O251": 2.73, "O240–Al271": 3.27}}], "r²SCAN": [{"eV_higher": 0.03, "net_spin_moment_mu_B": 0, "new_bonds_angstrom": {"Ga86–N128": 2.04, "N97–N101": 1.4, "N101–N128": 1.4, "Ga116–N128": 2.15, "Ga117–N128": 2.1, "Ga141–O161": 1.88, "Ga142–O161": 1.9, "Ga146–O247": 1.89, "O157–Al265": 1.96, "Al170–O244": 1.99, "Al174–O251": 2.11, "O266–Al271": 2.07}, "broken_bonds_angstrom": {"Ga86–N101": 3.02, "N101–Ga116": 3.07, "N101–Ga117": 2.87, "N128–Ga141": 4.58, "N128–Ga142": 4.56, "N128–Ga146": 3.32, "O161–Al212": 4.05, "O161–Al265": 3.17, "Al170–O247": 3.54, "Al184–O251": 2.74, "O240–Al271": 3.27}}, {"eV_higher": 0.12, "net_spin_moment_mu_B": 0, "new_bonds_angstrom": {"N97–N128": 1.18, "Ga141–O161": 1.89, "Ga142–O161": 1.9, "Ga146–O247": 1.9, "O157–Al265": 1.97, "Al170–O244": 1.98, "Al174–O251": 2.1, "O266–Al271": 2.06}, "broken_bonds_angstrom": {"N128–Ga141": 3.54, "N128–Ga142": 3.26, "N128–Ga146": 3.4, "O161–Al212": 4.08, "O161–Al265": 3.2, "Al170–O247": 3.57, "Al184–O251": 2.74, "O240–Al271": 3.26}}, {"eV_higher": 2.97, "net_spin_moment_mu_B": 0, "new_bonds_angstrom": {"N96–N97": 1.42, "N97–N101": 1.42, "N97–N128": 1.28, "Ga109–Ga114": 2.8, "Ga142–O158": 2.01, "O266–Al271": 2.2}, "broken_bonds_angstrom": {"Ga82–N97": 3.72, "N97–Ga109": 3.69, "N97–Ga114": 3.69, "N128–Ga142": 3.36, "O154–Al235": 2.63, "Al184–O251": 2.52, "Al223–O233": 2.59, "O240–Al271": 3.37}}, {"eV_higher": 3.4, "net_spin_moment_mu_B": 0, "new_bonds_angstrom": {"N96–N97": 1.41, "N96–N101": 1.41, "N96–N128": 1.29, "Ga108–Ga112": 2.81}, "broken_bonds_angstrom": {"Ga81–N96": 3.78, "N96–Ga108": 3.7, "N96–Ga112": 3.61, "N128–Ga141": 2.87}}, {"eV_higher": 4.88, "net_spin_moment_mu_B": 0, "new_bonds_angstrom": {"N96–N101": 1.24}, "broken_bonds_angstrom": {"N8–Al177": 2.9, "N96–Ga108": 3.4, "N101–Ga117": 3.36, "Al223–O233": 2.76}}]}}, {"charge": "+2", "formation_energy_eV": {"HSE06": 3.54, "HISS": 3.3, "r²SCAN": 4.79}, "in_HSE06": {"net_spin_moment_mu_B": 1, "atoms": [{"atom": "N97", "bonds_angstrom": {"N128": 1.448, "Ga114": 1.985, "Ga82": 1.996, "Ga109": 2.113}, "bond_angles_degrees": [99.6, 101.7, 101.9, 110.5, 118.2, 122.7], "iao_charge": -0.52, "iao_charge_in_the_clean_stack": -0.86}, {"atom": "N96", "bonds_angstrom": {"Ga112": 1.839, "Ga108": 1.848, "Ga81": 1.868}, "bond_angles_degrees": [112.0, 112.0, 114.4], "iao_charge": -0.91, "iao_charge_in_the_clean_stack": -0.85}, {"atom": "N101", "bonds_angstrom": {"N128": 1.445, "Ga117": 1.992, "Ga86": 1.992, "Ga116": 2.097}, "bond_angles_degrees": [100.4, 101.3, 101.3, 110.7, 117.7, 123.5], "iao_charge": -0.52, "iao_charge_in_the_clean_stack": -0.86}, {"atom": "N128", "bonds_angstrom": {"N101": 1.445, "N97": 1.448}, "bond_angles_degrees": [119.0], "iao_charge": -0.06, "iao_charge_in_the_clean_stack": -0.86}, {"atom": "Ga141", "bonds_angstrom": {"O161": 1.872, "O156": 1.907, "N123": 1.918, "N127": 1.922}, "bond_angles_degrees": [98.1, 104.2, 109.4, 113.2, 114.8, 116.3], "iao_charge": 1.03, "iao_charge_in_the_clean_stack": 0.97}, {"atom": "Ga142", "bonds_angstrom": {"O161": 1.894, "N129": 1.933, "N124": 1.944, "O157": 1.999}, "bond_angles_degrees": [87.1, 103.7, 108.5, 115.6, 117.1, 123.7], "iao_charge": 1.01, "iao_charge_in_the_clean_stack": 0.95}, {"atom": "Ga146", "bonds_angstrom": {"O161": 1.874, "O247": 1.901, "N132": 1.904, "N131": 1.906}, "bond_angles_degrees": [92.8, 101.1, 110.6, 113.3, 116.1, 119.8], "iao_charge": 1.0, "iao_charge_in_the_clean_stack": 0.94}, {"atom": "O161", "bonds_angstrom": {"Ga141": 1.872, "Ga146": 1.874, "Ga142": 1.894}, "bond_angles_degrees": [114.9, 121.1, 123.6], "iao_charge": -0.73, "iao_charge_in_the_clean_stack": -0.86}], "distances_across_the_defect_angstrom": {"N101–N128": 1.45, "N97–N128": 1.45, "N97–N101": 2.49, "N96–N128": 2.67, "N97–N96": 3.16, "N96–N101": 3.22}, "new_bonds_angstrom": {"N97–N128": 1.45, "N101–N128": 1.45, "Ga141–O161": 1.87, "Ga142–O161": 1.89, "Ga146–O247": 1.9, "O157–Al265": 1.95, "Al170–O244": 1.99, "Al174–O251": 2.11, "O266–Al271": 2.07}, "broken_bonds_angstrom": {"N128–Ga141": 3.72, "N128–Ga142": 3.34, "N128–Ga146": 3.04, "O161–Al212": 4.01, "O161–Al265": 3.09, "Al170–O247": 3.53, "Al184–O251": 2.74, "O240–Al271": 3.25}, "largest_move_of_a_host_atom_angstrom": {"within 5 Å": 2.53, "beyond": 0.85}, "hirshfeld_spins": {"N128": 0.61}, "hyperfine_couplings_MHz": [{"atom": "Ga114", "isotope": "Ga-69", "isotropic": 177.3, "principal_values": [166.6, 167.6, 197.9]}, {"atom": "Ga117", "isotope": "Ga-69", "isotropic": 176.2, "principal_values": [165.2, 166.3, 197.0]}, {"atom": "N128", "isotope": "N-14", "isotropic": 52.2, "principal_values": [11.4, 12.6, 132.8]}, {"atom": "N96", "isotope": "N-14", "isotropic": 11.4, "principal_values": [8.8, 8.8, 16.7]}], "localised_orbitals": [{"eV": -0.4, "spin": "down", "filling": 1.0, "share_on_the_near_atoms": 0.62, "largest_shares": {"N128": 0.19, "N101": 0.12, "N97": 0.11, "N96": 0.06}}, {"eV": -0.18, "spin": "up", "filling": 1.0, "share_on_the_near_atoms": 0.73, "largest_shares": {"N96": 0.32, "N128": 0.13, "N97": 0.08, "N101": 0.07}}, {"eV": 0.14, "spin": "down", "filling": 1.0, "share_on_the_near_atoms": 0.78, "largest_shares": {"N96": 0.54}}, {"eV": 0.55, "spin": "up", "filling": 1.0, "share_on_the_near_atoms": 0.84, "largest_shares": {"N128": 0.3, "N96": 0.25, "N101": 0.09, "N97": 0.08}}, {"eV": 3.4, "spin": "down", "filling": 0.0, "share_on_the_near_atoms": 0.43, "largest_shares": {"N128": 0.21, "N97": 0.03, "N101": 0.03}}, {"eV": 3.54, "spin": "down", "filling": 0.0, "share_on_the_near_atoms": 0.54, "largest_shares": {"N128": 0.3, "N97": 0.05, "N101": 0.05}}], "included_correction_for_periodic_images_eV": 0.52, "near_atoms_angstrom": {"N128": [0.21, 0.58, -0.05], "N97": [-0.93, 1.23, -0.67], "N101": [1.5, 0.64, -0.71], "N96": [-0.49, -1.9, -0.73], "O161": [0.02, -0.05, 2.62], "Ga109": [-2.86, 0.72, 0.03], "Ga116": [2.97, -0.71, -0.09], "Ga112": [0.82, -3.01, -0.06], "Ga108": [-2.15, -2.29, -0.03], "Ga146": [1.8, 0.53, 2.54], "Ga82": [-1.21, 1.25, -2.64], "Ga114": [-0.79, 3.08, 0.04], "Ga81": [-0.43, -1.8, -2.59], "Ga86": [1.72, 0.53, -2.69], "Ga117": [2.22, 2.36, -0.02], "Ga141": [-0.48, -1.85, 2.68], "N68": [0.01, -0.04, -3.32], "Ga142": [-1.26, 1.33, 2.85], "N124": [-2.92, 0.78, 2.0], "N131": [3.06, -0.72, 1.86], "N127": [0.84, -3.02, 1.92], "N129": [-0.84, 3.01, 2.0], "N132": [2.2, 2.29, 1.92], "N123": [-2.2, -2.28, 1.96], "O247": [2.05, 0.32, 4.42], "O157": [-1.1, 1.02, 4.82], "O156": [-0.87, -2.17, 4.52]}}, "change of HSE06's formation energy in a cell of twice the area, eV": -0.09, "higher_forms_without_the_electronic_search": {"r²SCAN": [{"eV_higher": 0.06, "net_spin_moment_mu_B": 1, "new_bonds_angstrom": {"N96–N128": 1.48, "N97–N128": 1.47, "Ga141–O161": 1.87, "Ga142–O161": 1.89, "Ga146–O247": 1.92, "O157–Al265": 1.96, "Al170–O244": 1.99, "Al174–O251": 2.11, "O266–Al271": 2.07}, "broken_bonds_angstrom": {"N128–Ga141": 3.2, "N128–Ga142": 3.36, "N128–Ga146": 3.55, "O161–Al212": 3.99, "O161–Al265": 3.06, "Al170–O247": 3.51, "Al184–O251": 2.74, "O240–Al271": 3.26}}, {"eV_higher": 0.1, "net_spin_moment_mu_B": 1, "new_bonds_angstrom": {"N96–N128": 1.48, "N101–N128": 1.47, "Ga141–O161": 1.87, "Ga142–O161": 1.9, "Ga146–O247": 1.9, "O157–Al265": 1.94, "Al170–O244": 1.98, "Al174–O251": 2.11, "O266–Al271": 2.07}, "broken_bonds_angstrom": {"N128–Ga141": 3.24, "N128–Ga142": 3.8, "N128–Ga146": 3.05, "O161–Al212": 4.04, "O161–Al265": 3.08, "Al170–O247": 3.54, "Al184–O251": 2.74, "O240–Al271": 3.24}}, {"eV_higher": 0.35, "net_spin_moment_mu_B": 1, "new_bonds_angstrom": {"N101–N128": 1.2, "Ga117–N128": 2.08, "Ga141–O161": 1.88, "Ga142–O161": 1.9, "Ga146–O247": 1.91, "O157–Al265": 1.95, "Al170–O244": 1.97, "Al174–O251": 2.08, "O266–Al271": 2.05}, "broken_bonds_angstrom": {"N101–Ga117": 2.68, "N128–Ga141": 4.14, "N128–Ga142": 3.77, "N128–Ga146": 2.64, "O161–Al212": 4.11, "O161–Al265": 3.23, "Al170–O247": 3.61, "Al184–O251": 2.75, "O240–Al271": 3.23}}, {"eV_higher": 2.54, "net_spin_moment_mu_B": 1, "new_bonds_angstrom": {"N96–N101": 1.45, "N97–N101": 1.45, "N101–N128": 1.44, "Al206–O249": 2.09}, "broken_bonds_angstrom": {"Ga86–N101": 3.62, "N101–Ga116": 3.54, "N101–Ga117": 3.61, "Al246–O260": 2.53}}, {"eV_higher": 2.73, "net_spin_moment_mu_B": 1, "new_bonds_angstrom": {"N96–N97": 1.45, "N97–N101": 1.47, "N97–N128": 1.42}, "broken_bonds_angstrom": {"Ga82–N97": 3.59, "N97–Ga109": 3.54, "N97–Ga114": 3.56}}, {"eV_higher": 2.77, "net_spin_moment_mu_B": 1, "new_bonds_angstrom": {"N96–N97": 1.46, "N96–N101": 1.47, "N96–N128": 1.41}, "broken_bonds_angstrom": {"Ga81–N96": 3.61, "N96–Ga108": 3.54, "N96–Ga112": 3.46, "N128–Ga141": 2.36}}, {"eV_higher": 3.16, "net_spin_moment_mu_B": 1, "new_bonds_angstrom": {"N96–N101": 1.24}, "broken_bonds_angstrom": {"N96–Ga108": 3.39, "N101–Ga117": 3.35}}]}}, {"charge": "+1", "formation_energy_eV": {"HSE06": 5.65, "HISS": 5.53, "r²SCAN": 6.31}, "in_HSE06": {"net_spin_moment_mu_B": 0, "atoms": [{"atom": "N97", "bonds_angstrom": {"N128": 1.232, "Ga114": 1.951, "Ga82": 1.976}, "bond_angles_degrees": [110.5, 123.3, 124.0], "iao_charge": -0.23, "iao_charge_in_the_clean_stack": -0.86}, {"atom": "N96", "bonds_angstrom": {"Ga112": 1.846, "Ga108": 1.847, "Ga81": 1.873}, "bond_angles_degrees": [110.8, 112.5, 114.1], "iao_charge": -0.9, "iao_charge_in_the_clean_stack": -0.85}, {"atom": "N101", "bonds_angstrom": {"Ga116": 1.849, "Ga117": 1.85, "Ga86": 1.871}, "bond_angles_degrees": [109.9, 113.4, 113.6], "iao_charge": -0.92, "iao_charge_in_the_clean_stack": -0.86}, {"atom": "N128", "bonds_angstrom": {"N97": 1.232, "Ga109": 1.969, "Ga142": 2.005}, "bond_angles_degrees": [95.4, 112.3, 121.6], "iao_charge": -0.24, "iao_charge_in_the_clean_stack": -0.86}, {"atom": "Ga109", "bonds_angstrom": {"N93": 1.863, "N94": 1.907, "N124": 1.952, "N128": 1.969}, "bond_angles_degrees": [82.8, 103.8, 109.0, 115.9, 119.5, 120.0], "iao_charge": 0.87, "iao_charge_in_the_clean_stack": 0.86}, {"atom": "Ga141", "bonds_angstrom": {"O161": 1.89, "O156": 1.892, "N123": 1.924, "N127": 1.924}, "bond_angles_degrees": [100.1, 108.4, 109.4, 111.5, 112.8, 114.2], "iao_charge": 1.03, "iao_charge_in_the_clean_stack": 0.97}, {"atom": "Ga146", "bonds_angstrom": {"O161": 1.896, "O247": 1.907, "N132": 1.907, "N131": 1.91}, "bond_angles_degrees": [95.1, 100.2, 112.2, 115.1, 115.8, 116.5], "iao_charge": 1.02, "iao_charge_in_the_clean_stack": 0.94}, {"atom": "Ga142", "bonds_angstrom": {"O161": 1.863, "N129": 1.906, "N124": 1.927, "N128": 2.005}, "bond_angles_degrees": [82.5, 99.2, 99.5, 117.3, 119.9, 121.4], "iao_charge": 0.97, "iao_charge_in_the_clean_stack": 0.95}], "distances_across_the_defect_angstrom": {"N97–N128": 1.23, "N96–N128": 2.9, "N97–N101": 3.07, "N101–N128": 3.36, "N96–N101": 3.4, "N97–N96": 3.49}, "new_bonds_angstrom": {"N97–N128": 1.23, "Ga109–N128": 1.97, "Ga141–O161": 1.89, "Ga142–O161": 1.86, "Ga146–O247": 1.91, "O157–Al265": 1.77, "Al170–O244": 1.95, "Al174–O251": 2.13, "O266–Al271": 2.09}, "broken_bonds_angstrom": {"N97–Ga109": 2.69, "N128–Ga141": 3.88, "N128–Ga146": 4.11, "Ga142–O157": 3.23, "O154–Al235": 2.87, "O161–Al212": 4.12, "O161–Al265": 3.31, "Al170–O247": 3.61, "Al184–O251": 2.72, "O240–Al271": 3.32}, "largest_move_of_a_host_atom_angstrom": {"within 5 Å": 2.61, "beyond": 0.91}, "localised_orbitals": [{"eV": 0.38, "spin": "up", "filling": 1.0, "share_on_the_near_atoms": 0.75, "largest_shares": {"N101": 0.41, "N128": 0.11, "N97": 0.08}}, {"eV": 0.42, "spin": "down", "filling": 1.0, "share_on_the_near_atoms": 0.76, "largest_shares": {"N101": 0.31, "N128": 0.14, "N97": 0.13, "N96": 0.05}}, {"eV": 0.5, "spin": "down", "filling": 1.0, "share_on_the_near_atoms": 0.77, "largest_shares": {"N96": 0.32, "N101": 0.12, "N128": 0.11, "N97": 0.1}}, {"eV": 0.54, "spin": "up", "filling": 1.0, "share_on_the_near_atoms": 0.77, "largest_shares": {"N96": 0.31, "N128": 0.14, "N97": 0.11, "N101": 0.08}}, {"eV": 2.85, "spin": "down", "filling": 0.0, "share_on_the_near_atoms": 0.86, "largest_shares": {"N128": 0.38, "N97": 0.34}}, {"eV": 2.86, "spin": "up", "filling": 0.0, "share_on_the_near_atoms": 0.86, "largest_shares": {"N97": 0.4, "N128": 0.33}}], "included_correction_for_periodic_images_eV": 0.11, "near_atoms_angstrom": {"N128": [-1.4, 0.82, 0.04], "N96": [-0.49, -1.83, -0.69], "N97": [-1.03, 1.61, -0.82], "N101": [1.87, 0.61, -0.7], "O161": [0.01, -0.02, 2.5], "Ga142": [-1.25, 1.25, 2.0], "Ga112": [0.83, -2.95, -0.05], "Ga116": [3.03, -0.69, -0.09], "Ga108": [-2.16, -2.25, -0.02], "Ga81": [-0.43, -1.73, -2.56], "Ga86": [1.78, 0.55, -2.57], "Ga146": [1.83, 0.53, 2.57], "Ga117": [2.23, 2.3, -0.04], "N68": [0.03, 0.03, -3.28], "Ga141": [-0.47, -1.84, 2.72], "Ga82": [-1.27, 1.32, -2.76], "Ga109": [-3.35, 0.58, 0.05], "Ga114": [-0.67, 3.36, -0.03], "N127": [0.84, -3.01, 1.94], "N131": [3.09, -0.73, 1.9], "N129": [-0.81, 3.1, 1.87], "N123": [-2.2, -2.24, 1.99], "N132": [2.18, 2.3, 1.95], "N124": [-3.12, 0.78, 1.98], "N93": [-3.6, -1.12, -0.67], "N94": [-4.37, 2.05, -0.61], "O247": [2.02, 0.23, 4.45], "O156": [-0.8, -2.15, 4.55]}}, "change of HSE06's formation energy in a cell of twice the area, eV": 0.01, "higher_forms_without_the_electronic_search": {"HSE06": [{"eV_higher": 0.05, "net_spin_moment_mu_B": 0, "new_bonds_angstrom": {"N101–N128": 1.23, "Ga117–N128": 1.95, "Ga141–O161": 1.86, "Ga142–O161": 1.89, "Ga146–O247": 2.01, "O157–Al265": 1.99, "O162–Al265": 2.19, "Al170–O244": 1.9, "Al174–O251": 2.07, "O266–Al271": 2.05}, "broken_bonds_angstrom": {"N101–Ga117": 2.67, "N128–Ga141": 4.12, "N128–Ga142": 3.82, "O161–Al212": 4.07, "O161–Al265": 3.11, "Al170–O247": 3.7, "Al184–O251": 2.77, "O240–Al271": 3.13}}, {"eV_higher": 0.32, "net_spin_moment_mu_B": 2, "new_bonds_angstrom": {"N97–N128": 1.26, "Ga109–N128": 1.98, "Ga141–O161": 1.89, "Ga142–O161": 1.85, "Ga146–O247": 1.91, "O157–Al265": 1.77, "Al170–O244": 1.95, "Al174–O251": 2.13, "O266–Al271": 2.1}, "broken_bonds_angstrom": {"N97–Ga109": 2.68, "N128–Ga141": 3.85, "N128–Ga146": 4.06, "Ga142–O157": 3.15, "O154–Al235": 2.88, "O161–Al212": 4.12, "O161–Al265": 3.3, "Al170–O247": 3.61, "Al184–O251": 2.72, "O240–Al271": 3.32}}], "r²SCAN": [{"eV_higher": 0.09, "net_spin_moment_mu_B": 0, "new_bonds_angstrom": {"N101–N128": 1.25, "Ga116–N128": 1.94, "Ga141–O161": 1.86, "Ga142–O161": 1.88, "Ga146–O247": 2.05, "O157–Al265": 1.94, "Al170–O244": 1.96, "Al174–O251": 2.09, "O266–Al271": 2.06}, "broken_bonds_angstrom": {"N101–Ga116": 2.64, "N128–Ga141": 3.77, "N128–Ga142": 4.15, "O161–Al212": 4.1, "O161–Al265": 3.15, "Al170–O247": 3.65, "Al184–O251": 2.75, "O240–Al271": 3.21}}, {"eV_higher": 0.78, "net_spin_moment_mu_B": 0, "new_bonds_angstrom": {"N97–N128": 1.59, "N101–N128": 1.57, "Ga141–O161": 1.86, "Ga142–O161": 1.89, "Ga146–O247": 1.93, "O157–Al265": 1.94, "Al170–O244": 1.97, "Al174–O251": 2.1, "O266–Al271": 2.06}, "broken_bonds_angstrom": {"N128–Ga141": 3.76, "N128–Ga142": 3.17, "N128–Ga146": 2.79, "O161–Al212": 3.95, "O161–Al265": 3.02, "Al170–O247": 3.52, "Al184–O251": 2.75, "O240–Al271": 3.23}}, {"eV_higher": 1.07, "net_spin_moment_mu_B": 2}, {"eV_higher": 1.11, "net_spin_moment_mu_B": 4}, {"eV_higher": 1.36, "net_spin_moment_mu_B": 0, "new_bonds_angstrom": {"N96–N128": 1.56, "N97–N128": 1.55, "N101–N128": 1.56, "Ga141–Ga146": 2.83}, "broken_bonds_angstrom": {"N128–Ga141": 3.39, "N128–Ga142": 3.52, "N128–Ga146": 3.19}}, {"eV_higher": 1.44, "net_spin_moment_mu_B": 0, "new_bonds_angstrom": {"Ga86–Ga116": 2.84, "N96–N101": 1.55, "N97–N101": 1.55, "N101–N128": 1.58}, "broken_bonds_angstrom": {"Ga86–N101": 3.38, "N101–Ga116": 3.31, "N101–Ga117": 3.38}}, {"eV_higher": 1.69, "net_spin_moment_mu_B": 0, "new_bonds_angstrom": {"N96–N97": 1.54, "N96–N101": 1.58, "N96–N128": 1.57}, "broken_bonds_angstrom": {"Ga81–N96": 3.37, "N96–Ga108": 3.31, "N96–Ga112": 3.24}}, {"eV_higher": 2.01, "net_spin_moment_mu_B": 0, "new_bonds_angstrom": {"N96–N101": 1.24}, "broken_bonds_angstrom": {"N96–Ga108": 3.39, "N101–Ga117": 3.35}}, {"eV_higher": 2.57, "net_spin_moment_mu_B": 0}]}}, {"charge": "0", "formation_energy_eV": {"HSE06": 7.85, "HISS": 7.93, "r²SCAN": 7.47}, "in_HSE06": {"net_spin_moment_mu_B": 3, "atoms": [{"atom": "N97", "bonds_angstrom": {"Ga109": 1.918, "Ga114": 1.92, "Ga82": 1.927}, "bond_angles_degrees": [114.5, 115.5, 116.9], "iao_charge": -0.6, "iao_charge_in_the_clean_stack": -0.86}, {"atom": "N96", "bonds_angstrom": {"Ga112": 1.872, "Ga108": 1.878, "Ga81": 1.889}, "bond_angles_degrees": [110.9, 111.2, 112.3], "iao_charge": -0.85, "iao_charge_in_the_clean_stack": -0.85}, {"atom": "N101", "bonds_angstrom": {"Ga116": 1.918, "Ga117": 1.926, "Ga86": 1.929}, "bond_angles_degrees": [113.8, 116.0, 116.7], "iao_charge": -0.6, "iao_charge_in_the_clean_stack": -0.86}, {"atom": "N128", "bonds_angstrom": {"Ga141": 1.911, "Ga146": 1.914, "Ga142": 1.943}, "bond_angles_degrees": [115.8, 117.4, 117.9], "iao_charge": -0.58, "iao_charge_in_the_clean_stack": -0.86}], "distances_across_the_defect_angstrom": {"N97–N96": 3.41, "N96–N101": 3.43, "N96–N128": 3.52, "N97–N101": 3.56, "N97–N128": 3.67, "N101–N128": 3.74}, "largest_move_of_a_host_atom_angstrom": {"within 5 Å": 0.34, "beyond": 0.07}, "hirshfeld_spins": {"N128": 0.77, "N101": 0.72, "N97": 0.72, "N96": 0.19}, "hyperfine_couplings_MHz": [{"atom": "N128", "isotope": "N-14", "isotropic": 11.7, "principal_values": [-1.6, -1.5, 38.2]}, {"atom": "N97", "isotope": "N-14", "isotropic": 12.3, "principal_values": [-0.2, -0.1, 37.3]}, {"atom": "N101", "isotope": "N-14", "isotropic": 12.2, "principal_values": [-0.4, -0.3, 37.2]}, {"atom": "N96", "isotope": "N-14", "isotropic": 9.1, "principal_values": [5.6, 5.7, 15.9]}], "localised_orbitals": [{"eV": -0.09, "spin": "up", "filling": 1.0, "share_on_the_near_atoms": 0.48, "largest_shares": {"N96": 0.36, "N95": 0.06}}, {"eV": 0.36, "spin": "down", "filling": 1.0, "share_on_the_near_atoms": 0.75, "largest_shares": {"N96": 0.49}}, {"eV": 1.76, "spin": "down", "filling": 0.0, "share_on_the_near_atoms": 0.83, "largest_shares": {"N101": 0.3, "N97": 0.2, "N96": 0.15, "N128": 0.06}}, {"eV": 2.16, "spin": "down", "filling": 0.0, "share_on_the_near_atoms": 0.83, "largest_shares": {"N97": 0.35, "N101": 0.34}}, {"eV": 2.32, "spin": "down", "filling": 0.0, "share_on_the_near_atoms": 0.86, "largest_shares": {"N128": 0.62, "N97": 0.11}}], "included_correction_for_periodic_images_eV": 0.0, "near_atoms_angstrom": {"N96": [-0.45, -1.81, -0.7], "N97": [-1.46, 1.44, -0.74], "N101": [2.0, 0.59, -0.79], "N128": [-0.02, -0.02, 2.3], "Ga112": [0.86, -2.98, -0.05], "Ga108": [-2.15, -2.25, -0.02], "Ga146": [1.81, 0.51, 2.48], "Ga81": [-0.43, -1.76, -2.58], "Ga109": [-3.08, 0.75, 0.0], "Ga114": [-0.86, 3.09, 0.05], "Ga82": [-1.29, 1.28, -2.66], "Ga117": [2.21, 2.35, -0.03], "Ga116": [3.13, -0.79, -0.09], "Ga86": [1.77, 0.52, -2.7], "Ga141": [-0.47, -1.84, 2.67], "N68": [0.01, 0.01, -3.28], "Ga142": [-1.37, 1.3, 2.76]}}, "change of HSE06's formation energy in a cell of twice the area, eV": -0.01, "higher_forms_without_the_electronic_search": {"HSE06": [{"eV_higher": 0.03, "net_spin_moment_mu_B": 1}], "r²SCAN": [{"eV_higher": 0.08, "net_spin_moment_mu_B": 1}, {"eV_higher": 0.74, "net_spin_moment_mu_B": 1, "new_bonds_angstrom": {"N101–N128": 1.33, "Ga117–N128": 1.86, "Ga141–O161": 1.85, "Ga142–O161": 1.88, "Ga146–O247": 2.09, "O157–Al265": 1.99, "O162–Al265": 2.12, "Al170–O244": 1.89, "Al174–O251": 2.04, "O266–Al271": 2.0}, "broken_bonds_angstrom": {"N101–Ga117": 2.66, "N128–Ga141": 4.11, "N128–Ga142": 3.78, "O161–Al212": 4.02, "O161–Al265": 3.05, "Al170–O247": 3.69, "O183–Al234": 2.55, "Al184–O251": 2.79, "O240–Al271": 3.15}}]}}, {"charge": "−1", "formation_energy_eV": {"HSE06": 9.39, "HISS": 9.96, "r²SCAN": 8.52}, "in_HSE06": {"net_spin_moment_mu_B": 2, "atoms": [{"atom": "N97", "bonds_angstrom": {"Ga109": 1.918, "Ga114": 1.918, "Ga82": 1.921}, "bond_angles_degrees": [114.3, 117.0, 117.3], "iao_charge": -0.58, "iao_charge_in_the_clean_stack": -0.86}, {"atom": "N96", "bonds_angstrom": {"Ga112": 1.914, "Ga108": 1.92, "Ga81": 1.93}, "bond_angles_degrees": [115.3, 115.4, 117.8], "iao_charge": -0.58, "iao_charge_in_the_clean_stack": -0.85}, {"atom": "N101", "bonds_angstrom": {"Ga86": 1.851, "Ga116": 1.857, "Ga117": 1.864}, "bond_angles_degrees": [111.7, 112.5, 113.5], "iao_charge": -0.91, "iao_charge_in_the_clean_stack": -0.86}, {"atom": "N128", "bonds_angstrom": {"Ga141": 1.84, "Ga146": 1.856, "Ga142": 1.871}, "bond_angles_degrees": [112.3, 112.5, 113.5], "iao_charge": -0.91, "iao_charge_in_the_clean_stack": -0.86}], "distances_across_the_defect_angstrom": {"N97–N101": 3.47, "N101–N128": 3.49, "N96–N101": 3.49, "N96–N128": 3.49, "N97–N128": 3.5, "N97–N96": 3.58}, "largest_move_of_a_host_atom_angstrom": {"within 5 Å": 0.25, "beyond": 0.09}, "hirshfeld_spins": {"N96": 0.74, "N97": 0.74}, "hyperfine_couplings_MHz": [{"atom": "N96", "isotope": "N-14", "isotropic": 19.1, "principal_values": [-0.2, -0.1, 57.7]}, {"atom": "N97", "isotope": "N-14", "isotropic": 19.0, "principal_values": [-0.3, -0.2, 57.6]}, {"atom": "N128", "isotope": "N-14", "isotropic": 4.7, "principal_values": [2.8, 3.1, 8.2]}, {"atom": "N101", "isotope": "N-14", "isotropic": 4.0, "principal_values": [2.4, 2.7, 6.8]}], "localised_orbitals": [{"eV": 0.56, "spin": "up", "filling": 1.0, "share_on_the_near_atoms": 0.72, "largest_shares": {"N128": 0.38, "N101": 0.22}}, {"eV": 0.59, "spin": "down", "filling": 1.0, "share_on_the_near_atoms": 0.72, "largest_shares": {"N128": 0.28, "N101": 0.26, "N97": 0.04}}, {"eV": 0.87, "spin": "up", "filling": 1.0, "share_on_the_near_atoms": 0.79, "largest_shares": {"N101": 0.38, "N128": 0.3}}, {"eV": 1.13, "spin": "down", "filling": 1.0, "share_on_the_near_atoms": 0.81, "largest_shares": {"N128": 0.37, "N101": 0.33}}, {"eV": 2.32, "spin": "down", "filling": 0.0, "share_on_the_near_atoms": 0.84, "largest_shares": {"N96": 0.4, "N97": 0.24}}, {"eV": 2.63, "spin": "down", "filling": 0.0, "share_on_the_near_atoms": 0.83, "largest_shares": {"N97": 0.44, "N96": 0.28}}], "included_correction_for_periodic_images_eV": 0.13, "near_atoms_angstrom": {"N128": [-0.05, -0.03, 2.09], "N101": [1.88, 0.56, -0.75], "N97": [-1.47, 1.45, -0.75], "N96": [-0.49, -2.0, -0.77], "Ga146": [1.7, 0.47, 2.42], "Ga117": [2.2, 2.25, -0.05], "Ga116": [3.08, -0.71, -0.11], "Ga109": [-3.07, 0.76, 0.03], "Ga112": [0.93, -3.03, -0.01], "Ga108": [-2.22, -2.27, 0.03], "Ga114": [-0.84, 3.07, 0.06], "Ga141": [-0.45, -1.75, 2.63], "Ga86": [1.79, 0.53, -2.6], "Ga82": [-1.28, 1.28, -2.65], "Ga81": [-0.42, -1.75, -2.68], "Ga142": [-1.29, 1.21, 2.74], "N68": [0.02, 0.02, -3.29]}}, "change of HSE06's formation energy in a cell of twice the area, eV": -0.01, "higher_forms_without_the_electronic_search": {"r²SCAN": [{"eV_higher": 0.62, "net_spin_moment_mu_B": 0}, {"eV_higher": 1.79, "net_spin_moment_mu_B": 0, "new_bonds_angstrom": {"N97–Ga142": 2.15, "N128–O157": 1.52}, "broken_bonds_angstrom": {"Ga142–O157": 2.71}}, {"eV_higher": 2.06, "net_spin_moment_mu_B": 0, "new_bonds_angstrom": {"N94–N97": 1.68}, "broken_bonds_angstrom": {"N94–Ga119": 2.98}}]}}, {"charge": "−2", "formation_energy_eV": {"HSE06": 11.27, "HISS": 12.29, "r²SCAN": 9.95}, "in_HSE06": {"net_spin_moment_mu_B": 1, "atoms": [{"atom": "N97", "bonds_angstrom": {"Ga109": 1.915, "Ga114": 1.916, "Ga82": 1.917}, "bond_angles_degrees": [115.0, 116.7, 117.9], "iao_charge": -0.57, "iao_charge_in_the_clean_stack": -0.86}, {"atom": "N96", "bonds_angstrom": {"Ga108": 1.843, "Ga112": 1.845, "Ga81": 1.846}, "bond_angles_degrees": [113.0, 113.1, 115.7], "iao_charge": -0.91, "iao_charge_in_the_clean_stack": -0.85}, {"atom": "N101", "bonds_angstrom": {"Ga86": 1.844, "Ga116": 1.848, "Ga117": 1.848}, "bond_angles_degrees": [112.0, 113.9, 115.1], "iao_charge": -0.91, "iao_charge_in_the_clean_stack": -0.86}, {"atom": "N128", "bonds_angstrom": {"Ga141": 1.83, "Ga146": 1.84, "Ga142": 1.854}, "bond_angles_degrees": [113.9, 114.5, 114.8], "iao_charge": -0.92, "iao_charge_in_the_clean_stack": -0.86}], "distances_across_the_defect_angstrom": {"N96–N101": 3.46, "N96–N128": 3.49, "N97–N101": 3.5, "N97–N96": 3.5, "N97–N128": 3.54, "N101–N128": 3.55}, "largest_move_of_a_host_atom_angstrom": {"within 5 Å": 0.26, "beyond": 0.13}, "hirshfeld_spins": {"N97": 0.75}, "hyperfine_couplings_MHz": [{"atom": "N97", "isotope": "N-14", "isotropic": 38.7, "principal_values": [-0.3, -0.2, 116.7]}, {"atom": "Ga82", "isotope": "Ga-69", "isotropic": -103.8, "principal_values": [-109.4, -105.9, -96.1]}, {"atom": "Ga109", "isotope": "Ga-69", "isotropic": -106.0, "principal_values": [-107.6, -106.9, -103.5]}, {"atom": "Ga114", "isotope": "Ga-69", "isotropic": -104.0, "principal_values": [-105.6, -105.0, -101.4]}], "localised_orbitals": [{"eV": 1.43, "spin": "up", "filling": 1.0, "share_on_the_near_atoms": 0.81, "largest_shares": {"N101": 0.38, "N128": 0.28}}, {"eV": 1.48, "spin": "up", "filling": 1.0, "share_on_the_near_atoms": 0.8, "largest_shares": {"N96": 0.41, "N128": 0.2, "N101": 0.09}}, {"eV": 1.5, "spin": "down", "filling": 1.0, "share_on_the_near_atoms": 0.82, "largest_shares": {"N101": 0.36, "N128": 0.31}}, {"eV": 1.55, "spin": "down", "filling": 1.0, "share_on_the_near_atoms": 0.81, "largest_shares": {"N96": 0.41, "N128": 0.18, "N101": 0.11}}, {"eV": 2.95, "spin": "down", "filling": 0.0, "share_on_the_near_atoms": 0.83, "largest_shares": {"N97": 0.68}}], "included_correction_for_periodic_images_eV": 0.47, "near_atoms_angstrom": {"N96": [-0.48, -1.9, -0.74], "N101": [1.92, 0.58, -0.75], "N128": [-0.04, 0.0, 2.15], "N97": [-1.47, 1.46, -0.75], "Ga146": [1.71, 0.48, 2.44], "Ga112": [0.85, -2.98, -0.06], "Ga108": [-2.14, -2.26, -0.02], "Ga141": [-0.44, -1.73, 2.59], "Ga116": [3.07, -0.72, -0.11], "Ga109": [-3.06, 0.74, 0.03], "Ga81": [-0.43, -1.77, -2.58], "Ga117": [2.21, 2.26, -0.04], "Ga114": [-0.83, 3.07, 0.06], "Ga86": [1.78, 0.52, -2.59], "Ga82": [-1.27, 1.27, -2.64], "Ga142": [-1.29, 1.23, 2.76], "N68": [0.02, 0.0, -3.29]}}, "change of HSE06's formation energy in a cell of twice the area, eV": 0.01, "higher_forms_without_the_electronic_search": {"r²SCAN": [{"eV_higher": 0.03, "net_spin_moment_mu_B": 1}, {"eV_higher": 0.72, "net_spin_moment_mu_B": 1, "new_bonds_angstrom": {"N97–Ga142": 2.14, "O157–Si255": 1.75, "O217–Al222": 2.25, "O219–Al232": 2.13, "Al231–O256": 2.17}, "broken_bonds_angstrom": {"Ga142–O157": 3.52, "Al174–O211": 2.46, "Al178–O241": 2.59, "O219–Al222": 2.8}}]}}, {"charge": "−3", "formation_energy_eV": {"HSE06": 13.7, "HISS": 15.19, "r²SCAN": 11.9}, "in_HSE06": {"net_spin_moment_mu_B": 0, "atoms": [{"atom": "N97", "bonds_angstrom": {"Ga82": 1.833, "Ga114": 1.836, "Ga109": 1.836}, "bond_angles_degrees": [113.2, 115.3, 116.6], "iao_charge": -0.92, "iao_charge_in_the_clean_stack": -0.86}, {"atom": "N96", "bonds_angstrom": {"Ga112": 1.833, "Ga108": 1.837, "Ga81": 1.839}, "bond_angles_degrees": [114.5, 114.8, 115.5], "iao_charge": -0.92, "iao_charge_in_the_clean_stack": -0.85}, {"atom": "N101", "bonds_angstrom": {"Ga116": 1.835, "Ga86": 1.836, "Ga117": 1.843}, "bond_angles_degrees": [113.6, 115.0, 115.5], "iao_charge": -0.92, "iao_charge_in_the_clean_stack": -0.86}, {"atom": "N128", "bonds_angstrom": {"Ga141": 1.817, "Ga146": 1.829, "Ga142": 1.851}, "bond_angles_degrees": [115.1, 115.4, 116.2], "iao_charge": -0.92, "iao_charge_in_the_clean_stack": -0.86}], "distances_across_the_defect_angstrom": {"N97–N101": 3.49, "N97–N96": 3.49, "N96–N101": 3.5, "N97–N128": 3.54, "N96–N128": 3.55, "N101–N128": 3.61}, "largest_move_of_a_host_atom_angstrom": {"within 5 Å": 0.24, "beyond": 0.15}, "localised_orbitals": [{"eV": 1.23, "spin": "both", "filling": 1.0, "share_on_the_near_atoms": 0.71, "largest_shares": {"N128": 0.17, "N96": 0.15, "N97": 0.15, "N101": 0.13}}, {"eV": 1.9, "spin": "both", "filling": 1.0, "share_on_the_near_atoms": 0.83, "largest_shares": {"N128": 0.42, "N101": 0.27}}, {"eV": 1.94, "spin": "both", "filling": 1.0, "share_on_the_near_atoms": 0.82, "largest_shares": {"N96": 0.38, "N101": 0.13, "N128": 0.12, "N97": 0.08}}, {"eV": 2.08, "spin": "both", "filling": 1.0, "share_on_the_near_atoms": 0.78, "largest_shares": {"N97": 0.42, "N101": 0.13, "N96": 0.11}}], "included_correction_for_periodic_images_eV": 1.06, "near_atoms_angstrom": {"N96": [-0.47, -1.94, -0.75], "N97": [-1.42, 1.42, -0.73], "N101": [1.97, 0.57, -0.76], "N128": [-0.02, -0.01, 2.19], "Ga146": [1.72, 0.48, 2.43], "Ga109": [-2.98, 0.79, -0.01], "Ga108": [-2.13, -2.24, -0.03], "Ga112": [0.87, -2.99, -0.06], "Ga114": [-0.87, 3.0, 0.02], "Ga82": [-1.28, 1.28, -2.55], "Ga141": [-0.43, -1.74, 2.57], "Ga81": [-0.42, -1.75, -2.58], "Ga117": [2.2, 2.26, -0.05], "Ga116": [3.09, -0.72, -0.11], "Ga86": [1.76, 0.52, -2.59], "Ga142": [-1.28, 1.24, 2.73], "N68": [0.01, 0.02, -3.29]}}, "change of HSE06's formation energy in a cell of twice the area, eV": -0.05, "higher_forms_without_the_electronic_search": {"r²SCAN": [{"eV_higher": 0.42, "net_spin_moment_mu_B": 0, "new_bonds_angstrom": {"O157–Si255": 1.75, "O217–Al222": 2.18, "O219–Al232": 2.13, "Al231–O256": 2.18}, "broken_bonds_angstrom": {"Ga142–O157": 2.99, "Al174–O211": 2.43, "Al178–O241": 2.61, "O219–Al222": 2.8}}]}}], "to_add_to_HSE06's_formation_energies_eV": {"with Ga from GaN that is in equilibrium with the element N": -1.12}, "agreement_of_the_functionals": {"formation_energies_of_one_sign": "8 of 8"}, "run_times": ["r²SCAN relaxation in our DFT code, 65 runs (274 to 275 atoms): 106 to 1,384 s each on 16 vCPUs (AMD EPYC, Intel Xeon, Intel Xeon 6975P-C, Intel Xeon Platinum 8488C).", "search of the defect's forms with the learned potential PET-MAD, 2 runs (274 atoms): 384 to 390 s each on 16 vCPUs (AMD EPYC).", "r²SCAN single point with a search for lower states in our DFT code, 9 runs (274 to 275 atoms): 134 to 1,951 s each on 16 vCPUs (AMD EPYC, Intel Xeon, Intel Xeon 6975P-C, Intel Xeon Platinum 8488C).", "r²SCAN rough single points on the proposed forms in our DFT code, 4 runs (274 atoms): 129 to 410 s each on 16 vCPUs (AMD EPYC, Intel Xeon).", "relaxations with a learned potential, and not DFT, 16 runs (274 atoms): 8 to 21 s each on one shared H100.", "HSE06 relaxation in our DFT code, 6 runs (274 to 275 atoms): 426 to 1,401 s each on 16 vCPUs (AMD EPYC, Intel Xeon, Intel Xeon 6975P-C).", "HSE06 single point with a search for lower states in our DFT code (275 atoms): 43 s on one H200.", "HSE06 relaxation in our DFT code, 6 runs (274 atoms): 550 to 1,431 s each on 32 vCPUs (AMD EPYC, Intel Xeon).", "HSE06 single point with a search for lower states in our DFT code, 8 runs (274 atoms): 683 to 4,771 s each on 32 vCPUs (AMD EPYC, Intel Xeon).", "HSE06 relaxation in our DFT code, 9 runs (274 to 549 atoms): 33 to 103 s each on one H100.", "HISS single point with a search for lower states in our DFT code, 9 runs (274 to 275 atoms): 55 to 245 s each on one H100.", "TASK single point with a search for lower states in our DFT code, 8 runs (274 atoms): 13 to 33 s each on one H100.", "TASK single point with a search for lower states in our DFT code (275 atoms): 131 s on 16 vCPUs (AMD EPYC).", "HSE06 single point with a search for lower states in our DFT code, 13 runs (274 atoms): 39 to 170 s each on one H100.", "r²SCAN relaxation in our DFT code (275 atoms): 20 s on one H100.", "HSE06 relaxation in our DFT code (550 atoms): 34 s on one H200."]}